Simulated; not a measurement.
{"formula": "Zr2RuPdBi2", "space_group": "I-42d", "property": "dielectric response", "method": {"name": "r²SCAN perturbation theory, at 0 K", "program": "dft", "known_error": "In our tests of r²SCAN on salts of Pb or Bi, without spin–orbit coupling, the static permittivity was typically 17% from the measured one and up to 68% (12 crystals), and the electronic permittivity was typically 26% too low where it was over 10 (6 crystals)."}, "notes": ["The indices and the reflectance, at normal incidence, hold well below the gap and above the vibrations, and the polarisability is by Clausius and Mossotti's relation. A single permittivity is a mean over directions, and the single index and the reflectance follow from the mean electronic permittivity. The principal indices are listed lowest first, and the birefringence is their spread.", "Tensors have x along a and y in the plane of a and b, and a Born tensor is that of the atom at its site's listed position, with a row for each direction of the field.", "The listed frequencies are harmonic, at Γ and transverse, with each degenerate set given once. Stability away from Γ wasn't calculated.", "The static permittivity is for a cell that keeps its shape, so it leaves out any part from a piezoelectric strain."], "caution": "Some of these results are doubtful; see the notes after them.", "values": {"static_permittivity": 27.4, "electronic_permittivity": 19.2, "ionic_permittivity": 8.26, "refractive_index": 4.38, "principal_refractive_indices": [4.37, 4.37, 4.399], "birefringence": 0.029, "reflectance_below_the_gap": 0.395, "electronic_polarisability_Å3_per_formula_unit": 27.4, "static_permittivity_tensor": [[26.8, 0, 0], [0, 26.8, 0], [0, 0, 28.7]], "electronic_permittivity_tensor": [[19.1, 0, 0], [0, 19.1, 0], [0, 0, 19.3]], "born_charges_e": [{"site": "Zr", "mean": 3.18, "tensor": [[3.04, 0, 0], [0, 3.27, 0.64], [0, 0.8, 3.23]]}, {"site": "Ru", "mean": -6.48, "tensor": [[-6.48, 0.17, 0], [-0.17, -6.48, 0], [0, 0, -6.5]]}, {"site": "Pd", "mean": -3.11, "tensor": [[-3.08, 0, 0], [0, -3.08, 0], [0, 0, -3.17]]}, {"site": "Bi", "mean": 1.62, "tensor": [[1.68, 0, 0], [0, 1.57, 0.03], [0, 0.2, 1.61]]}], "infrared_active_frequencies_cm-1": [79, 79, 99, 140, 141, 152, 155, 159, 163, 181, 184, 187, 190, 201], "permittivity_that_each_adds": [0.4, 0.03, 0.01, 0.08, 0.0, 0.52, 0.05, 0.14, 0.56, 0.27, 1.48, 0.23, 1.11, 3.38], "other_optical_frequencies_cm-1": [83, 86, 91, 94, 138, 184, 191, 196, 196, 197], "highest_polar_longitudinal_frequency_cm-1": 231}, "structure": {"cell": {"a": 6.45, "c": 12.856}, "sites": [["Zr", "8d", 0.2405, 0.25, 0.125], ["Ru", "4a", 0, 0, 0], ["Pd", "4b", 0, 0, 0.5], ["Bi", "8d", 0.7521, 0.25, 0.125]], "relaxed_in": "r²SCAN", "starting_structure": "a calculated one from the Open Quantum Materials Database"}, "ground_state": {"method": "r²SCAN", "program": "dft", "energy_above_hull_meV_per_atom": 0, "magnetic_order": "none"}, "notes_on_the_results": {"notes": ["The k-mesh may be coarse for the vibrations. It wasn't refined further, since a small error in their forces would change the static permittivity by under 4%.", "The least direct gap is only 1.08 eV in r²SCAN, whose gaps are usually too narrow, and spin–orbit coupling is left out, so the electronic permittivity and the figures that follow from it may be far off.", "Of the 8.26 that the ions add to the mean permittivity, 3.38 comes from the vibration at 201 cm⁻¹ (kinetic energy 64% Ru and 29% Zr), 1.48 from that at 184 cm⁻¹ (42% Ru, 36% Zr and 20% Bi) and 1.11 from that at 190 cm⁻¹ (51% Zr, 31% Pd and 10% Ru). The lowest vibration that adds 0.1 or more is at 79 cm⁻¹ (72% Bi and 11% Zr), and adds 0.40. The polar vibrations' mean frequency, weighted by what each adds and taken over inverse squares, is 167 cm⁻¹.", "The lowest optical vibration's kinetic energy is 72% Bi and 11% Zr, and the highest one's 64% Ru and 29% Zr.", "The remaining notes are on the crystal's structure and ground state.", "Spin–orbit coupling narrows the gap in r²SCAN little, if at all. In our tests on such compounds of Pb, Bi or Po, that gap was typically 20 to 30% narrower than HSE06's, which may itself be too wide."]}, "run_times": {"this_property": ["r²SCAN DFPT Γ-point phonons, permittivity and Born charges with their ground state (12 atoms, 5×5×5 k-mesh, further k-points of its own for the field's response): 83 s on 16 vCPUs (AMD EPYC)."]}}